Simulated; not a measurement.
{"formula": "Sr2SiO4", "space_group": "P2_1/m", "property": "Bader charges", "method": {"name": "r²SCAN, with Bader's analysis of the density", "program": "our DFT code", "known_error": "In our tests on over 100 crystals, our DFT code's and VASP's mean charges of an element differed by 0.01 e in the median, and by about 0.3 e at most, in perchlorates, where our DFT code's match a calculation with all the electrons."}, "notes": ["Sites are numbered by element in the order of the structure's list, and are given only where an element's atoms differ by 0.05 e or more.", "A Bader charge is not an oxidation state: in a salt it's usually smaller, and in an alloy it also counts how the atoms share the space.", "Our own script averages the atoms' charges, and gives any maximum of the density on a bond between two like atoms of a non-metal or metalloid to those atoms.", "The remaining notes are on the crystal's structure and ground state.", "The gap in r²SCAN is typically 20 to 30% too narrow, by our tests."], "caution": "The crystal's structure or ground state is in some doubt; see the notes after the results.", "values": {"mean_charges_e": {"Sr": 1.63, "Si": 3.28, "O": -1.63}, "charges_of_unlike_sites_e": {"Sr1": 1.6, "Sr2": 1.66}, "mean_basin_volumes_Å3": {"Sr": 16.9, "Si": 2.8, "O": 16.8}}, "structure": {"cell": {"a": 5.542, "b": 5.695, "c": 6.951, "beta": 109.13}, "sites": [["Sr", "2e", 0.1879, 0.25, 0.027], ["Sr", "2e", 0.2982, 0.25, 0.5721], ["Si", "2e", 0.7625, 0.25, 0.2073], ["O", "2e", 0.5642, 0.25, 0.3374], ["O", "2e", 0.6141, 0.25, 0.9604], ["O", "4f", 0.0461, 0.5232, 0.7361]], "relaxed_in": "r²SCAN", "starting_structure": "a calculated one from the Alexandria database"}, "ground_state": {"method": "r²SCAN", "program": "our DFT code", "energy_above_hull_meV_per_atom": 72, "magnetic_order": "none"}, "notes_on_the_results": {"notes": ["The remaining notes are on the crystal's structure and ground state.", "The crystal lies 72 meV per atom above another structure of this formula, one from the Materials Project in space group P2_1/c."]}, "run_times": {"this_property": ["Our DFT code, r²SCAN single point with Bader charges (14 atoms, 200 k-points): 36 s on 4 vCPUs (AMD EPYC)."]}}